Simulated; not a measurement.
{"formula": "PrAlO3", "space_group": "R-3c", "property": "the elastic constants, and the bulk, shear and Young's moduli", "method": {"name": "small strains, starting from the crystal as relaxed in BEEF-vdW", "program": "VASP 6.6.1", "run_in": "BEEF-vdW", "as_run": ["VASP strained the relaxed crystal, in BEEF-vdW."], "in_general": "The cell is strained slightly along each independent direction, its atoms are relaxed, and the elastic constants are read from the stresses, in the ground state's own method and magnetic order. The moduli are Hill's means for a dense polycrystal at 0 K. They say how a perfect crystal gives at first, and nothing of when it yields or breaks. Our DFT code, VASP or ABINIT gives the forces and stresses, and our own scripts fit the constants to them. Outside our DFT code they also relax the atoms, and they correct VASP's stress for its cutoff.", "caveats": ["Our PAW files hold the 4f electrons of Pr in the core, as those of a trivalent ion, so its 4f moments and levels are left out unless a method treats that shell by name."]}, "notes": ["VASP strained the relaxed crystal, in BEEF-vdW."], "values": {"bulk_modulus_in_GPa": 184, "shear_modulus_in_GPa": 118, "Young's_modulus_in_GPa": 292}, "structure": {"cell": {"a": 5.407, "c": 13.115}, "sites": [["Pr", "6a", 0, 0, 0.25], ["Al", "6b", 0, 0, 0], ["O", "18e", 0.4531, 0, 0.25]], "relaxed_in": "BEEF-vdW", "starting_structure": "a calculated one from the Materials Project"}, "notes_on_the_results": {"notes": ["Elastic constants in GPa (atoms relaxed under strains of about 1%, x along a and y in the plane of a and b): C₁₁ = 349, C₁₂ = 116, C₁₃ = 84.0, C₃₃ = 388, C₄₄ = 114, C₁₄ = 29.5.", "A polycrystal, by Hill's mean: bulk modulus 184 GPa, shear modulus 118 GPa, Young's modulus 292 GPa, Poisson's ratio 0.23."]}, "run_times": {"this_calculation": ["The learned potential PET-OMat, finite-difference Hessian to precondition DFT's relaxation, 5 runs (10 atoms): 11 to 13 s each on 4 vCPUs (AMD EPYC), summing to 63 s.", "VASP, BEEF-vdW relaxation in a fixed cell for the elastic constants, 5 runs (10 atoms, 243 k-points): from 43 s (1 step) to 3.0 min (4 steps) on 16 vCPUs (Intel Xeon), summing to 10 min.", "Together these used 2.8 vCPU-hours."]}}